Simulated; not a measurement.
{"conductor": "Cu (fcc)", "boundary": "Σ5 (310)[001] symmetric tilt boundary", "disorientation_deg": 36.9, "series": ["The resistance of grain boundaries in Cu (fcc): symmetric tilt about [001]", "The resistance of grain boundaries in Cu (fcc): the misorientation of the (310) twin, on other planes through [001]", "The resistance of the Σ5 (310)[001] symmetric tilt boundary in cubic conductors"], "method": "Landauer transmission at zero bias between two semi-infinite perfect crystals, from plane-wave PAW DFT in our DFT code, in r²SCAN, PBEsol and LAK (the meta-GGA of Lebeda, Aschebrock and Kümmel), all on one structure. The junction's potential comes from a slab of 84 atoms, with about 15 Å or more of each crystal, k-points that span 38 Å or more, a Gaussian smearing of 0.1 eV and no search for lower electronic states. The program then solved that slab again with Fermi–Dirac occupations at 300 K, on k-points that it chose for an error of 1% in the resistance (96 inequivalent ones in r²SCAN, where the table of runs counts the first run's). Each crystal's potential comes from a bulk run of its own. The plane waves fade out smoothly around 450 eV in r²SCAN, 360 eV in PBEsol and 570 eV in LAK. The conductance per area, G, is averaged over the electrons' energies at 300 K, with the atoms at rest, and is summed over 1,346 inequivalent k-points in r²SCAN, which the program refined. With G₁ and G₂ the perfect crystals' ballistic conductances, the specific resistance is 1/G − (1/G₁ + 1/G₂)/2, a formula that takes the arriving electrons' directions to be randomised. 1 fΩ m² is 10⁻¹⁵ Ω m².", "structure_found_by": "The clean boundary is flat, ordered and at 0 K. 1,189 trials on interatomic potentials, ranked by the learned potential PET-MAD, proposed its forms. r²SCAN relaxed the best in a periodic bicrystal, whose boundaries are about 12 Å apart, and this is the lowest that ended soundly, or the simplest that ties with it. It was then set between two perfect crystals at r²SCAN's lattice, which were held at the offset of that bicrystal's grains, and r²SCAN relaxed the 17 Å between them again, in a slab with about 7 Å or more of each.", "tests": "On 15 ordered grain boundaries in 11 conductors, 25 Å of each crystal in the slab changed the resistance by at most 0.5%. Relaxing a region about 10 Å thicker around each of those boundaries changed its resistance by at most 2%. As a second code, SIESTA with TBtrans repeated 200 of our smaller ordered boundaries in PBEsol, on the same structures and by the same formula. Of those, 95 had a guest, and 183 were drawn at random. It gave no result on 2 more. Our DFT code's whole resistance differed from SIESTA's by a median 1.3%, and by at most 20%.", "lab_check": "This method missed its lab check. As a share of what measured polycrystals show for each boundary crossed, which is itself uncertain by up to twofold, the median resistance of clean coincidence boundaries was about 90% in Al, 20% in Cu and 20% in Ni. Against less certain measurements it was about 50% in Au and 80% in Mo. Aluminium's coherent twin resisted 9 times as much as in its one measurement, in each of two programs. Earlier studies by this method missed too, as real boundaries in bulk metals resisted more than the calculated ones.", "results": {"r²SCAN": {"specific_resistance_fOhm_m2": 0.153, "conductance_per_fOhm_m2": 0.9739, "perfect_crystal's_ballistic_conductance_per_fOhm_m2": 1.14, "percent_of_channels_reflected": 14.9, "program's_estimate_of_the_k_sum's_error_in_the_conductance_percent": 0.2}, "PBEsol": {"specific_resistance_fOhm_m2": 0.152, "conductance_per_fOhm_m2": 0.9773, "perfect_crystal's_ballistic_conductance_per_fOhm_m2": 1.15, "percent_of_channels_reflected": 14.8, "program's_estimate_of_the_k_sum's_error_in_the_conductance_percent": 0.2}, "LAK": {"specific_resistance_fOhm_m2": 0.157, "conductance_per_fOhm_m2": 0.9677, "perfect_crystal's_ballistic_conductance_per_fOhm_m2": 1.14, "percent_of_channels_reflected": 15.2, "program's_estimate_of_the_k_sum's_error_in_the_conductance_percent": 0.2}}, "range_across_methods_as_percent_of_their_mean": 3.6, "resistivity_that_one_such_boundary_across_a_line_every_10_nm_would_add_uOhm_cm": {"r²SCAN": 1.53, "PBEsol": 1.52, "LAK": 1.57}, "the_boundary": {"about": "In r²SCAN, for the clean boundary in the periodic bicrystal. A bond joins atoms within 3.05 Å. An atom is disturbed if its neighbours lie, as a root mean square, over a tenth of the shortest bond from their places in either grain.", "lattice_constants_A": [3.576, 3.576, 3.576], "energy_J_m2": 0.972, "excess_volume_A3_per_A2": 0.33, "repeat's_area_A2": 20.2, "the_boundary's_plane_is": "a mirror", "disturbed_atoms_per_nm2": 29.7, "net_bonds_missing_per_nm2": 14.8, "shortest_distances_A": {"bicrystal": {"Cu–Cu": 2.29}, "bulk": {"Cu–Cu": 2.53}}}, "its_electrons": {"method": "r²SCAN", "percent_reflected_at_0.15_eV_below_the_Fermi_level_at_it_and_0.15_eV_above": [14, 15, 16], "least_and_most_Bader_charge_e": {"between_the_crystals": {"Cu": [-0.1, 0.12]}, "in_the_lower_crystal": {"Cu": 0.0}}}, "structure": {"repeat_in_the_plane_A": [[3.5757, 0.0, 0.0], [0.0, 5.6536, 0.0]], "lower_crystal": {"fills_the_heights_below_A": 2.99, "vectors_A": [[-3.5757, 0.0, 0.0], [0.0, -5.6536, 0.0], [1.7878, -1.6961, 0.5654]], "atoms_A": [["Cu", 0.894, 0.848, 5.534]]}, "atoms_between_A": [["Cu", 0.894, 1.98, 3.273], ["Cu", 2.682, 0.284, 3.834], ["Cu", 0.894, 4.239, 4.406], ["Cu", 2.682, 2.543, 4.973], ["Cu", 0.894, 0.849, 5.535], ["Cu", 2.682, 4.812, 6.094], ["Cu", 0.894, 3.109, 6.667], ["Cu", 2.682, 1.412, 7.24], ["Cu", 0.894, 5.373, 7.801], ["Cu", 2.682, 3.695, 8.344], ["Cu", 0.894, 1.952, 8.933], ["Cu", 2.682, 0.293, 9.531], ["Cu", 0.894, 4.249, 10.068], ["Cu", 2.682, 2.522, 10.486], ["Cu", 0.894, 0.941, 11.634], ["Cu", 2.682, 4.759, 11.634], ["Cu", 2.682, 2.522, 12.781], ["Cu", 0.894, 4.249, 13.2], ["Cu", 2.682, 0.293, 13.736], ["Cu", 0.894, 1.952, 14.335], ["Cu", 2.682, 3.695, 14.924], ["Cu", 0.894, 5.373, 15.467], ["Cu", 2.682, 1.412, 16.028], ["Cu", 0.894, 3.109, 16.601], ["Cu", 2.682, 4.812, 17.173], ["Cu", 0.894, 0.849, 17.733], ["Cu", 2.682, 2.543, 18.294], ["Cu", 0.894, 4.239, 18.862], ["Cu", 2.682, 0.284, 19.433], ["Cu", 0.894, 1.98, 19.994]], "upper_crystal": {"fills_the_heights_above_A": 20.278, "vectors_A": [[3.5757, 0.0, 0.0], [0.0, 5.6536, 0.0], [-1.7878, 1.6961, 0.5654]], "atoms_A": [["Cu", 2.682, 4.806, 17.168]]}}, "run_times": ["r²SCAN relaxation between two leads, in our DFT code (54 atoms): 11 s on one H200.", "r²SCAN transmission in our DFT code (84 atoms): 91 s on one H200.", "PBEsol transmission in our DFT code (84 atoms): 89 s on one H200.", "LAK transmission in our DFT code (84 atoms): 106 s on one H200."]}